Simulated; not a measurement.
{"formula": "K2HgBr2Cl2", "space_group": "Pbam", "property": "effective masses", "method": {"name": "r²SCAN+rVV10 without spin–orbit coupling or phonons, as the bare bands' conductivity masses, averaged over each edge's carriers at 300 K", "program": "The DFT code and BoltzTraP2 26.3.1", "known_error": "We have no test on bands as narrow as its holes', whose masses depend strongly on the functional, and whose real carriers often hop as small polarons, while in our tests the electrons' masses of 12 semiconductors were 8% off HSE06's."}, "notes": ["A carrier's mass is the harmonic mean over directions.", "The distance to the next band is the least at one k-point, among the states within 0.1 eV of the edge.", "Spin–orbit coupling on its heavy atoms can change the masses markedly.", "The remaining notes are on the crystal's structure and ground state.", "The gap of a halide in r²SCAN+rVV10 is typically 25 to 35% too narrow, by our tests."], "values": {"electron_mass_mₑ": 0.51, "electron_masses_by_direction_mₑ": {"along c": 0.41, "along b": 0.53, "along a": 0.62}, "electron_density_of_states_mass_mₑ": 0.49, "effective_density_of_conduction_states_at_300_K_per_cm3": 8.7e+18, "conduction_bottom_at": "Γ", "distance_to_the_next_conduction_band_eV": 0.55, "hole_mass_mₑ": 3.1, "hole_masses_by_direction_mₑ": {"along c": 1.7, "along b": 4.0, "along a": 7.6}, "hole_density_of_states_mass_mₑ": 9.3, "effective_density_of_valence_states_at_300_K_per_cm3": 7.2e+20, "valence_top_at": "Γ", "distance_to_the_next_valence_band_eV": 0.0}, "structure": {"cell": {"a": 7.89, "b": 12.45, "c": 4.296}, "sites": [["K", "4g", 0.0985, 0.3119, 0], ["Hg", "2b", 0, 0, 0.5], ["Br", "4g", 0.2346, 0.055, 0], ["Cl", "4h", 0.1165, 0.8069, 0.5]], "relaxed_in": "r²SCAN+rVV10", "starting_structure": "a calculated one, made by putting other elements into a structure from the Materials Project or the Crystallography Open Database and relaxing it with the learned potential PET-OMat"}, "ground_state": {"method": "r²SCAN+rVV10", "program": "dft", "energy_above_hull_meV_per_atom": 2, "magnetic_order": "none"}, "run_times": {"this_property": ["r²SCAN+rVV10 single point with band energies, 6 runs (14 atoms, 30 k-points): from 6 s (bands at 36 k-points) to 35 s (bands at 320 k-points) on 16 vCPUs, summing to 2.3 min.", "r²SCAN+rVV10 single point with band energies (14 atoms, 30 k-points, bands at 1 k-point): 21 s on 4 vCPUs (Intel Xeon).", "BoltzTraP2, band interpolation and Boltzmann transport (14 atoms, 6 bands, 498 irreducible k-points): 14 s on 4 vCPUs (AMD EPYC).", "Together these used 39 vCPU-minutes."]}}